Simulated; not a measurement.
{"formula": "Y4Al3", "space_group": "P6/mmm", "property": "magnetic ground state among collinear orders", "method": {"name": "r²SCAN", "program": "dft", "known_error": "On metals with no moment on V to Ni or in an f shell in our tests, it told rightly whether a magnet has a net moment or is an antiferromagnet in 4 of 7, gave moments to 7 of 18 that have no magnetic order, and made weak magnets' moments several times too large. Its competing phases and elements may have used any of our builds. Put on one zero, their energies agreed within 0.13 meV per atom in nine of ten, but about one magnetic run in fifty ended in another state."}, "notes": ["The moments are spins alone, and a site's is that within a sphere whose radius is about 0.4 of its atom's shortest bond.", "A label such as Y1 counts that element's sites, in the structure's order."], "caution": "Some of these results are doubtful; see the notes after them.", "structure": {"cell": {"a": 5.743, "c": 5.996}, "sites": [["Y", "2c", "1/3", "2/3", 0], ["Y", "2e", 0, 0, 0.2648], ["Al", "3g", 0.5, 0, 0.5]], "relaxed_in": "r²SCAN", "starting_structure": "a calculated one from the Alexandria database"}, "values": {"magnetic_order": "antiferromagnetic", "kind_of_order_is_decided_in_this_method": false, "net_moment_μB_per_formula_unit": 0.0, "site_moments_μB": {"Y1": [0.18, -0.18], "Y2": [0.03, -0.03]}, "list_of_orders": [{"order": "the ground state's order (spins opposed in 2/3 of the Y1–Y1 pairs at 3.32 Å and all at 5.97 Å)", "energy_meV_per_magnetic_atom": -1.4}, {"order": "parallel spins (0.3 μB on Y)", "energy_meV_per_magnetic_atom": 0}, {"order": "spins opposed in 2/3 of the Y1–Y1 pairs at 3.32 Å and none at 5.97 Å", "energy_meV_per_magnetic_atom": 5.9}, {"order": "no moments", "energy_meV_per_magnetic_atom": 16.0}]}, "ground_state": {"method": "r²SCAN", "program": "dft", "energy_above_hull_meV_per_atom": 105}, "notes_on_the_results": {"notes": ["By their coarse meshes of k-points, the list's energies can be several meV off.", "The magnetic order is undecided, since the lowest states are too close to rank with confidence. One of them has a net moment of 1.8 μB per formula unit, and the values are for another. Spins are opposed in 2/3 of the Y1–Y1 pairs at 3.32 Å. The spins form (101) layers 1.3 to 2.6 Å apart, two up and two down. DFT often gives a metal weak moments that the real one lacks, so this one's may not be real.", "This is the lowest state found from ten collinear starts. The list's distances and energies, per magnetic atom, are from rougher runs with fewer k-points, on the structure relaxed from parallel spins. With the two compared states relaxed and with the full k-points, this state lies 1.2 meV per magnetic atom below parallel spins. The atoms that count as magnetic here are half of the Y."]}}